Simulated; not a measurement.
{"formula": "La2PdPt", "space_group": "P2_1/m", "property": "optical response and colour of a metal", "method": {"name": "r²SCAN", "program": "dft", "known_error": "In our tests on 21 metals, its reflectance near 633 nm missed the measured one by 4 percentage points in the median, but by 19 to 28 in copper, TiN and AuAl₂, and in an earlier test by 38 in VN."}, "notes": ["The spectrum is that of independent particles, without local fields or spin–orbit coupling. The free electrons' damping isn't calculated, but taken as 0.1 eV. The transitions between bands are smeared by 0.1 eV, and their lifetimes, which would smooth peaks and dips, are left out.", "A reflectance is a flat surface's at normal incidence, and the colour is that of its mirror reflection in daylight. They and ε are means over polarisations. The film is free-standing and has that mean ε, and the sunlight is AM1.5G. The sphere is far smaller than the wavelength, and a value for a range is a mean over photon energy.", "r²SCAN misplaces the f levels of La, so the transitions from or to them are unreliable.", "The lowest plasmon is taken as the first energy at which ε₁ rises through zero with an ε₂ under 2, or under 5 if that zero is sharp. The strongest peak of energy loss can lie far higher. Over 8 eV ε₁ often grazes zero, so the plasmon can be many eV wide, and another zero could have counted. Its energy hasn't been tested against measurement."], "caution": "The crystal's structure or ground state is in some doubt; see the notes after the results.", "values": {"unscreened_plasma_energy_of_free_electrons_eV": 4.62, "least_unscreened_plasma_energy_over_polarisations_eV": 4.03, "polarisation_of_plasmon_and_onset": "in the direction in which the crystal conducts best", "lowest_plasmon_eV": 10.96, "interband_onset_eV": null, "reflectance_percent": {"450 nm": 43, "550 nm": 44, "633 nm": 48, "650 nm": 49}, "permittivity_at_633_nm": {"ε1": 0.37, "ε2": 15}, "interband_ε2": {"0.5 eV": 36, "0.75 eV": 23, "1 eV": 14, "1.25 eV": 11, "1.5 eV": 13, "2 eV": 14, "3 eV": 12, "5 eV": 8.5}, "colour_CIELAB": {"L*": 72, "a*": 4, "b*": 2, "C*": 4}, "sunlight_absorbed_by_an_opaque_piece_percent": 46, "daylight_through_a_10_nm_film_percent": 34, "width_of_hyperbolic_range_eV": 0.0, "absorption_of_a_small_sphere_in_water_um2_per_um3": {"400 to 700 nm": 17, "700 to 1350 nm": 8.7}, "mean_interband_ε2_from_800_to_2500_nm": 18}, "structure": {"cell": {"a": 5.925, "b": 4.582, "c": 7.971, "beta": 109.86}, "sites": [["La", "2e", 0.2284, 0.25, 0.4348], ["La", "2e", 0.2332, 0.25, 0.9304], ["Pd", "2e", 0.6799, 0.25, 0.7948], ["Pt", "2e", 0.6794, 0.25, 0.2948]], "relaxed_in": "r²SCAN", "starting_structure": "a calculated one from the Alexandria database"}, "ground_state": {"method": "r²SCAN", "program": "dft", "energy_above_hull_meV_per_atom": 0, "magnetic_order": "none"}, "notes_on_the_results": {"notes": ["The free electrons' plasma energy is 4.62 eV (5.3 along b, 4.4 at 4° from c and 4.0 nearly perpendicular to the bc plane). The plasmon is given for light polarised in the direction in which the crystal conducts best. That polarisation's ε₁ first rises through zero at 1.74 eV, but with an ε₂ of 13 that is too damped to count as a plasmon. The lowest zero that is sharp, or has little loss, is the plasmon at 10.96 eV.", "Up to 8 eV, the mean ε₂ of the transitions between bands has a local peak of 16 at 1.8 eV. For light polarised in the direction in which the crystal conducts best, the ε₂ of the transitions between bands is already over 1 at 0.3 eV, the lowest energy that is looked at, so no onset is given. A clear window, in which it stays under 1 just above the plasmon, is looked for only where the plasmon lies under 5 eV.", "At 633 nm, by axis, ε is −0.43 + 15i at 12° from c, −0.27 + 13i along b and 1.8 + 17i at 31° from a. Depending on the polarisation, the reflectance runs from 47 to 49%, a contrast of 2 points.", "The absorption of a small sphere of it in water has no strong, clear peak between 0.5 and 5 eV, but rises to 58 μm² per μm³ by 5 eV. The sphere's plasmon needs ε₁ near −3.5 and a small ε₂.", "From 1.24 eV to 2.18 eV, ε₁ is negative for one polarisation and positive for another, and that is the widest of several such stretches. But to count as hyperbolic it has to be larger in size than ε₂ in both, and no such range is 0.05 eV wide. Within that stretch it comes nearest at 1.41 eV, where ε is −4.5 + 9.7i along b and 5.9 + 13i nearly perpendicular to the bc plane.", "The remaining notes are on the crystal's structure and ground state.", "Only estimates put some other structures of this formula higher, so one may still be lower. They rest partly on a stored DFT result in the DFT code's r²SCAN+rVV10, shifted by a fit to the scale of the DFT code's r²SCAN, and partly on a structure that a learned potential relaxed, and DFT didn't."]}, "run_times": {"this_property": ["r²SCAN single point with independent-particle optics (8 atoms, 300 k-points, 150-point k-mesh for the optics, 185 bands, k·p interpolation between the k-points): 3.0 min on 4 vCPUs (AMD EPYC)."]}}